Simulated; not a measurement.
{"property": "capture of carriers at a defect's level", "host": "rock-salt MgO", "formula": "MgO", "space_group": "Fm-3m", "defect": "Hg on a site of Mg", "symbol": "Hg_Mg", "level": "(0/-1)", "series": ["Capture at the levels of Hg_Mg in rock-salt MgO", "Capture at the (0/-1) level of Hg_Mg in rock-salt MgO, alone and with a neighbouring defect", "Capture at the (0/-1) level of defects on a site of Mg in rock-salt MgO", "Capture at the (0/-1) level of Hg on a cation's site, in several hosts"], "method": "Every value is calculated by DFT, and not measured, in our plane-wave PAW DFT code. Each is under its method's name: the screened hybrid HSE06; DD-r²SCAN, which is r²SCAN with a share of 1/ε∞ = 0.333 of unscreened exact exchange; the middle-range hybrid HISS; or plain r²SCAN, whose gap is too narrow. The cell has 160 sites, on r²SCAN's lattice, with one mean-value k-point and smooth cutoffs centred on 510 eV (HSE06 and HISS) and 540 eV (DD-r²SCAN and r²SCAN). Each charge's start came from a search of many sites, shapes and spins in r²SCAN and HSE06. HSE06 relaxed those starts. To find two states that a downhill path joins, one charge's structure is then given the other charge and relaxed. Each method relaxed both states at those spins, and followed each along the line through the minima, with closed shells kept unpolarised. Lower electronic states were searched for at both minima's structures, and not at the other points. The points take a looser SCF tolerance than the default, which moved a test's energy by under 0.2 meV. Where the carrier leaves its orbital on the defect, the difference of the two curves is extended as a straight line. Levels have Kumagai and Oba's correction (Phys. Rev. B 89, 195205), and count from that method's own band edges. The ions beyond the cell are added, as a second vibration that a point charge displaces, to the relaxation energies, Huang–Rhys factors, light, barriers and cross-sections. Cross-sections follow Alkauskas, Yan and Van de Walle (Phys. Rev. B 90, 075202), on each method's anharmonic curves. All take HSE06's electron–phonon coupling with the bands within 26 meV of the edge, uncorrected for the cell's charge, and a point charge's Sommerfeld factor at HSE06's harmonic mean mass. That analysis is by our own code. There is no spin–orbit coupling, dispersion term, vibrational entropy or narrowing of the gap by vibrations.", "lab_check": {"result": "This kind missed most of the marks that were set before it was compared with measurements. Only its levels passed. The figures are HSE06's, mostly for Si, Ge and GaN, and no gate oxide or silicon nitride was checked.", "levels": "Passed in HSE06 and DD-r²SCAN, and missed in the other two. 55 of 57 were found, and missed by 0.13 eV on average (10% of the gap), and by up to 0.67. DD-r²SCAN's missed by 0.13, HISS's by 0.18 and r²SCAN's by 0.28. Differences within a host missed by 0.14 eV, which is 90% of their mean size, though those over 0.2 eV had the right sign in 93% of pairs. The only three in oxides (Ga₂O₃ and ZnO) were all about 0.4 eV too shallow (34 to 71% of their depth). HSE06's gaps of GaN and AlN are 8% too narrow, and the other hybrids' 5 to 16% too wide. Oxides' gaps may be further off.", "relaxation_energies": "Missed. 20 were too large by 0.17 eV on average (53% of the measured mean), as an offset and not a factor, and the other hybrids' were larger still. In GaN about 0.07 eV of that comes from how the measured ones are defined. Changes within a host were good to 28%, and those over 0.1 eV had the right sign in 96% of pairs. Ten phonon energies were 37% too low, largely as they leave out the ions beyond the cell.", "light": "Missed. All 16 energies were too low, by 0.45 eV on average (17%; DD-r²SCAN's missed by 12% and HISS's by 11%) and by up to 1.3 in ZnO, though changes over 0.2 eV within a host all had the right sign. Ten widths in GaN were within 11% on average, but their order was unreliable.", "cross_sections": "Missed badly. 30 of 44 got a value. The 16 that release under three times their relaxation energy were off by a median factor of 10, and by up to 10⁵. The other 14 were off by a median factor of about 6,000, and by up to 10¹⁰ or more, nearly all too low, as were all 7 at attractive centres.", "barriers": "Missed. The cross-sections' own had a value for only 11, which missed by 0.02 eV on average, or as much as their size. Of the 16 classical barriers on the curves, 8 were under 0.1 eV, and the rest were 0.12 to 2.3 eV. So a high barrier or a small cross-section here doesn't show that the real capture is slow."}, "known_error": "A random sample, of 69 levels of 25 defects, was repeated in HSE06 in a cell about twice as large, at one k-point. In gaps over 2 eV the levels moved by 0.3% of the gap on average, the relaxation energies by 1.5% of their mean and the barriers by 5% of theirs. In narrower gaps those were 1.3%, 7% and 27%, the last mostly in a few cases. Cross-sections typically moved under twofold, but at worst by over 10⁵ (in Ge). By the later, fuller set of those repeats, about one in nine distances between the minima, and one in seven Huang–Rhys factors, moved by 10% or more. Searching 26 crossings in all coordinates changed their barriers by about 20% of their mean, and lowered 5 by over 0.1 eV. In a small cell, VASP's HSE06 repeated 172 sums of the two relaxation energies to 0.3% of their mean in the wider gaps, and to 0.5% in the narrower. In one more it ended in another electronic state, and was 55% higher. A barrier that rests on an extended curve is rough. Searching 47 defects again, with three times the random moves, found a state that was over 0.1 eV lower at 5 of their 154 stable charges (3%), all in oxides.", "definitions": "Q is the mass-weighted distance along the straight line from the higher charge's minimum (x = 0) to the lower's (x = 1). A charge's relaxation energy is its energy at the other's structure above its own minimum. Its phonon energy is from the cell's curvature along Q about that minimum, and its Huang–Rhys factor counts the phonons in its relaxation. A barrier on the curves is the least classical energy at which the two states meet, with the carrier at its band's edge. Tunnelling or a crossing off the line can make a real activation energy far lower, and a repulsive centre's field adds to it. Marcus's is (released − λ)²/4λ, for the mean relaxation energy λ, where the two are within twofold. A capture is inverted if it releases more than the final charge's relaxation energy. Light's energies are vertical ones, between the level and that band's edge. They're given where they lie in the gap and both charges keep the carrier on the defect, and don't show that it glows. A width is at half height, for a Gaussian. It takes one vibration along the line for all those in the cell, and so is narrower than they would give wherever soft and stiff ones both take part. A cross-section is for direct capture by many phonons alone, into one final structure, and is the coefficient over √(3kT/m), with the density-of-states mass. It leaves out capture through excited or hydrogen-like states, other vibrations, Auger capture and light, so a real one can be far larger. The carrier is taken to be in its band, though many oxides trap holes by themselves. A host's atom between the sites, with an empty site beside it, has sometimes just swung aside by about 1 Å, with its bonds whole. A small v is a vacancy.", "band_gap_eV": {"HSE06": 6.54, "DD-r²SCAN": 8.62, "HISS": 7.81, "r²SCAN": 5.69}, "level_above_valence_band_eV": {"HSE06": 5.65, "DD-r²SCAN": 6.88, "HISS": 6.5, "r²SCAN": 4.8}, "distance_between_the_minima_u½Å": {"HSE06": 1.2, "DD-r²SCAN": 1.26, "HISS": 1.27, "r²SCAN": 1.19}, "longest_move_of_an_atom_Å": {"HSE06": 0.1, "DD-r²SCAN": 0.1, "HISS": 0.1, "r²SCAN": 0.09}, "part_of_each_relaxation_energy_from_ions_beyond_the_cell_eV": 0.42, "states": [{"charge": 0, "net_spin_μB": 0, "structure_in_HSE06": "One Hg lies on a 6-fold site of Mg, with 6 O at 2.27 Å.", "relaxation_energy_eV": {"HSE06": 1.26, "DD-r²SCAN": 1.38, "HISS": 1.4, "r²SCAN": 1.22}, "phonon_energy_meV": {"HSE06": 71, "DD-r²SCAN": 72, "HISS": 73, "r²SCAN": 70}, "Huang_Rhys_factor": {"HSE06": 17.0, "DD-r²SCAN": 18.0, "HISS": 18.0, "r²SCAN": 16.0}}, {"charge": -1, "net_spin_μB": 1, "structure_in_HSE06": "One Hg lies on a 6-fold site of Mg, with 6 O at 2.36 Å and 6 Mg at 2.98 Å. Only an atom's twelve nearest neighbours are counted, and others may be as near as the last.", "relaxation_energy_eV": {"HSE06": 1.13, "DD-r²SCAN": 1.31, "HISS": 1.32, "r²SCAN": 1.1}, "phonon_energy_meV": {"HSE06": 67, "DD-r²SCAN": 70, "HISS": 71, "r²SCAN": 67}, "Huang_Rhys_factor": {"HSE06": 15.0, "DD-r²SCAN": 17.0, "HISS": 18.0, "r²SCAN": 15.0}}], "electron_capture": {"reaction": "Hg_Mg(0) + e⁻ → Hg_Mg(-1)", "centre": "neutral", "energy_released_eV": {"HSE06": 0.89, "DD-r²SCAN": 1.74, "HISS": 1.31, "r²SCAN": 0.89}, "barrier_rests_on_an_extended_curve_in": "DD-r²SCAN", "barrier_on_the_curves_eV": {"HSE06": 0.02, "DD-r²SCAN": 0.04, "HISS": 0.0, "r²SCAN": 0.01}, "Marcus's_barrier_eV": {"HSE06": 0.02, "DD-r²SCAN": 0.03, "HISS": 0.0, "r²SCAN": 0.02}, "emitted_light_eV": {"DD-r²SCAN": 0.43}, "absorbed_light_that_frees_the_carrier_eV": {"HSE06": 2.15, "DD-r²SCAN": 3.11, "HISS": 2.7, "r²SCAN": 2.11}, "doubts_on_the_cross_section": "A value over 1.2e-13 cm² passes what s-wave scattering allows at 300 K, so it only shows that the capture is very fast.", "direct_multiphonon_cross_section_at_300_K_cm²": {"HSE06": 1.6e-13, "DD-r²SCAN": 1.3e-13, "HISS": 2.6e-13, "r²SCAN": 1.8e-13}, "its_range_among_the_hybrids_in_decades": 0.3, "in_HSE06": {"coupling_eV_per_u½Å": 0.42, "coupling_taken_at": "Hg_Mg(-1)", "Sommerfeld_factor_at_300_K": 1.0, "coefficient_at_300_K_cm³_per_s": 3.2e-06, "cross_section_cm²": {"150 K": 2.4e-13, "450 K": 1.3e-13}, "its_activation_energy_near_300_K_eV": -0.02}}, "hole_capture": {"reaction": "Hg_Mg(-1) + h⁺ → Hg_Mg(0)", "centre": "attractive", "energy_released_eV": {"HSE06": 5.65, "DD-r²SCAN": 6.88, "HISS": 6.5, "r²SCAN": 4.8}, "barrier_on_the_curves_eV": {"HSE06": "over 2.5", "DD-r²SCAN": "over 2.5", "HISS": "over 2.5", "r²SCAN": "over 2.5"}, "Marcus's_barrier_eV": {"HSE06": "over 2.5", "DD-r²SCAN": "over 2.5", "HISS": "over 2.5", "r²SCAN": "over 2.5"}, "emitted_light_eV": {"HSE06": 4.39, "DD-r²SCAN": 5.51, "HISS": 5.11, "r²SCAN": 3.58}, "its_width_at_0_K_eV": {"HSE06": 0.73, "DD-r²SCAN": 0.76, "HISS": 0.76, "r²SCAN": 0.72}, "absorbed_light_that_frees_the_carrier_eV": {"DD-r²SCAN": 8.19}, "doubts_on_the_cross_section": "In HSE06 the capture releases over three times its relaxation energy, where one vibration gives far too little, and other routes usually take over. The coupling along the line is very weak, as it is where symmetry forbids it, so other vibrations, or a band just past the edge, may carry the capture. An attractive centre often captures much faster through its hydrogen-like states.", "direct_multiphonon_cross_section_at_300_K_cm²": {"HSE06": "under 1e-24", "DD-r²SCAN": "under 1e-24", "HISS": "under 1e-24", "r²SCAN": "under 1e-24"}, "in_HSE06": {"coupling_eV_per_u½Å": 0.0003, "coupling_taken_at": "Hg_Mg(0)", "Sommerfeld_factor_at_300_K": 15.0}}, "agreement_between_methods": {"the_level_lies": {"in the gap's upper half": "HSE06, DD-r²SCAN, HISS and r²SCAN"}, "the_lower_barrier_on_the_curves_is": {"the electron's": "HSE06, DD-r²SCAN, HISS and r²SCAN"}, "the_electron's_capture_is": {"not inverted": "HSE06, HISS and r²SCAN", "inverted": "DD-r²SCAN"}, "the_hole's_capture_is": {"inverted": "HSE06, DD-r²SCAN, HISS and r²SCAN"}, "range_of_λ_among_the_hybrids_as_percent_of_its_mean": 13}, "atoms_in_HSE06": {"orbital_that_takes_the_carrier": "By Löwdin's projections at x = 0.5 and one k-point, which can make like atoms differ, it has 41% on Hg1 (mostly s), 6% on O3 (mostly p), 6% on O2 (mostly p), 6% on O1 (mostly p), 6% on O5 (mostly p) and 6% on O4 (mostly p), and 3% on the half of the atoms that is furthest from the defect.", "bonds_and_near_distances_that_change_most_Å_from_0_to_-1": ["O5–Hg1 2.268 → 2.364", "O2–Hg1 2.266 → 2.363", "O6–Hg1 2.268 → 2.364", "O4–Hg1 2.267 → 2.363", "O3–Hg1 2.267 → 2.362", "O1–Hg1 2.267 → 2.362"], "columns": "atom | place at x = 0, in Å from the defect's middle | move to x = 1, in Å | moments at x = 0 and 1, in μB | Bader charges likewise", "nearest_atoms": ["Hg1 | 0.00 0.00 0.00 | 0.00 0.00 0.00 | 0.00 0.33 | 0.95 0.41", "O1 | 2.27 0.00 0.00 | 0.10 0.00 0.00 | 0.00 0.08 | -1.61 -1.65", "O2 | 0.00 0.00 2.27 | 0.00 0.00 0.10 | 0.00 0.08 | -1.61 -1.65", "O3 | 0.00 0.00 -2.27 | 0.00 0.00 -0.10 | 0.00 0.08 | -1.61 -1.65", "O4 | -2.27 0.00 0.00 | -0.10 0.00 0.00 | 0.00 0.08 | -1.61 -1.65", "O5 | 0.00 2.27 0.00 | 0.00 0.10 0.00 | 0.00 0.08 | -1.61 -1.65", "O6 | 0.00 -2.27 0.00 | 0.00 -0.10 0.00 | 0.00 0.08 | -1.61 -1.65"]}, "curves_in_HSE06": {"columns": "x | Q in u½Å | the cell's energy in eV above its own minimum, of Hg_Mg(0) | of Hg_Mg(-1). Brackets mark a point that the curve leaves out, as one charge's electrons are changing their state there or before it, and a dash one that wasn't obtained.", "points": ["-1.67 | -2.01 | 2.609 | –", "-1.24 | -1.49 | 1.408 | –", "-0.82 | -0.99 | 0.607 | (1.909)", "-0.40 | -0.49 | 0.144 | (1.260)", "0.00 | 0.00 | 0.000 | 0.711", "0.25 | 0.30 | 0.054 | 0.418", "0.50 | 0.60 | 0.213 | 0.191", "0.75 | 0.90 | 0.475 | 0.049", "1.00 | 1.20 | 0.837 | 0.000", "1.43 | 1.72 | 1.678 | 0.145", "1.86 | 2.24 | 2.831 | 0.602", "2.31 | 2.79 | 4.309 | 1.400", "2.79 | 3.36 | 6.176 | 2.600"]}, "host_crystal": {"primitive_cell_Å": ["2.1019 -2.1019 0.0000", "-2.1019 0.0000 -2.1019", "2.1019 2.1019 0.0000"], "supercell_matrix": [[1, 4, 5], [-1, -2, 3], [3, -2, -1]], "nearest_image_Å": 12.6, "means_over_directions_in_r²SCAN": {"optical_permittivity": 3.01, "static_permittivity": 9.8, "mean_longitudinal_optical_phonon_meV": 89}, "masses_of_one_band_and_valley_in_HSE06": {"electron": {"density_of_states": 0.36, "harmonic_mean": 0.36}, "hole": {"density_of_states": 2.3, "harmonic_mean": 0.86}}}, "run_times": ["HSE06 relaxation and search for lower electronic states in our DFT code, 3 runs (160 atoms): 18 to 22 s each on one H100.", "HSE06 in our DFT code: both charges' relaxations, the points of both curves, and the searches for lower electronic states (160 atoms): 138 s on one H100.", "HSE06 relaxation of the perfect supercell, and band edges in the primitive cell, in our DFT code (160 atoms): 14 s on one H200.", "HSE06 electron–phonon couplings with the band edges in our DFT code (160 atoms): 107 s on one H100.", "DD-r²SCAN in our DFT code: both charges' relaxations, the points of both curves, and the searches for lower electronic states (160 atoms): 181 s on one H100.", "DD-r²SCAN relaxation of the perfect supercell, and band edges in the primitive cell, in our DFT code (160 atoms): 20 s on one H200.", "HISS in our DFT code: both charges' relaxations, the points of both curves, and the searches for lower electronic states (160 atoms): 210 s on one H100.", "HISS relaxation of the perfect supercell, and band edges in the primitive cell, in our DFT code (160 atoms): 35 s on one H200.", "r²SCAN in our DFT code: both charges' relaxations, the points of both curves, and the searches for lower electronic states (160 atoms): 563 s on 32 vCPUs (AMD EPYC 9755).", "r²SCAN relaxation of the perfect supercell, and band edges in the primitive cell, in our DFT code (160 atoms): 13 s on 32 vCPUs (AMD EPYC)."]}